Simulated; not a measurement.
{"formula": "Sr2MgRuO6", "space_group": "Fm-3m", "property": "magnetic ordering temperature, exchange couplings and magnons", "method": {"name": "r²SCAN linear response, with a classical Monte Carlo", "program": "The DFT code and UppASD 6.0.2"}, "notes": ["These values belong to the calculated collinear order, which may well not be the real one, and another order would have others.", "The spins are turned slightly, with all the electrons free to relax, and the energy is mapped on E = −Σ J e·e over pairs of unit vectors, so a positive J favours parallel spins.", "The Curie–Weiss temperature is much rougher than an ordering temperature, and can have the wrong sign where couplings compete.", "A coupling's neighbours are the number of such pairs that an atom of its first site has, on average.", "The remaining notes are on the crystal's structure and ground state.", "Without a U, r²SCAN can turn an insulating oxide or halide with moments into a metal.", "r²SCAN can give a metal moments that are too large, or that the real one lacks, and can choose the wrong order."], "caution": "Some of these results are doubtful; see the notes after them.", "values": {"curie_temperature_K": 170, "mean_field_temperature_K": 262, "curie_weiss_temperature_K": 262, "model_keeps_the_order": true, "magnon_bandwidth_meV": 120, "spin_wave_stiffness_meV_Å2": 154, "exchange_stiffness_pJ_per_m": 1.0, "mean_spins_with_what_they_induce_μB": {"Ru": 2.0}, "chief_couplings": [{"pair": "Ru–Ru", "distance_Å": 5.55, "neighbours": 12, "J_meV": 8.0}, {"pair": "Ru–Ru", "distance_Å": 7.85, "neighbours": 6, "J_meV": -3.4}, {"pair": "Ru–Ru", "distance_Å": 9.62, "neighbours": 24, "J_meV": -0.24}]}, "structure": {"cell": {"a": 7.853}, "sites": [["Sr", "8c", 0.25, 0.25, 0.25], ["Mg", "4a", 0, 0, 0], ["Ru", "4b", 0.5, 0.5, 0.5], ["O", "24e", 0.2576, 0, 0]], "relaxed_in": "r²SCAN", "starting_structure": "a calculated one from the Open Quantum Materials Database"}, "ground_state": {"method": "r²SCAN", "program": "dft", "energy_above_hull_meV_per_atom": 0, "magnetic_order": "ferromagnetic"}, "notes_on_the_results": {"notes": ["An oxide or a halide without a gap is often a false metal, whose couplings can be far from the real crystal's.", "In this calculation it is a metal.", "All of one atom's couplings add up to: Ru +67.7 meV. The model fades them out between 12 and 24 Å, and each sum is of the faded ones, though the chief couplings are given whole.", "In the model this order is stable against every small turn, so no spiral, canting or other order lies lower.", "Couplings that oppose this order cancel 31% of those that favour it. The Monte Carlo's figure is sensitive to errors in that share.", "The magnons are from linear spin-wave theory without anisotropy. The higher magnons would be broadened by the electrons' spin flips.", "The response is on a k-mesh of 729 points, with a smearing of 0.1 eV.", "A metal's distant couplings converge slowly. In our test on 142 metals of up to 16 atoms, by the force theorem, a k-mesh 1.5 times as fine, with the couplings faded out by 36 Å, changed the mean-field temperature by a median 1%. It changed those stiffnesses and magnon speeds that we would give as values by a median 3%, and one in ten by over 14%, and it reversed the order's stability against small turns in 9 of the metals.", "The remaining notes are on the crystal's structure and ground state.", "The Ru ions lie on a symmetry axis and, by a rough count from the net moment, may have their d level partly filled. Uniform strains that split it led to no clearly lower state, but no run started from a Jahn–Teller distortion that alternates from ion to ion. So r²SCAN could have missed a gap that needs such a distortion, or an order of the orbitals or charges.", "The ground state leaves out spin–orbit coupling, which is strong on Ru, and can change or remove the moments, and with them the order and any gap."]}, "run_times": {"this_property": ["r²SCAN single point (10 atoms, 5×5×5 k-mesh, spin-polarised, light settings): 3 s on 4 vCPUs (AMD EPYC).", "r²SCAN single point with exchange couplings (10 atoms, 9×9×9 k-mesh, spin-polarised): 3.6 min on 4 vCPUs (Intel Xeon).", "UppASD, classical Heisenberg Monte Carlo temperature scan with the model's ground state and spin waves (1 spin and 229 couplings per cell, supercells of some thousands of spins): 4.1 min on 2 vCPUs (AMD EPYC).", "Together these used 23 vCPU-minutes."]}}